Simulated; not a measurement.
{"film": "amorphous In–Ga–Zn oxide (In:Ga:Zn = 1:2:1)", "defect": "an oxygen vacancy", "method": "Plane-wave PAW DFT in VASP 6.6.1, with the potentials In_d, Ga_d_GW, Zn, O and H, at 450 eV, in a periodic amorphous cell of about 72 metal atoms, made self-consistent at the one k-point (¼, ¼, ¼). Each run begins with a rough one in PBEsol, which in a charged cell gives a BRMIX warning, as it starts from neutral atoms. Every run is a single point at a structure that r²SCAN relaxed in our DFT code, in a cell that a learned potential had quenched. A defect's structure is a minimum from a search about one site. It needn't be the lowest there, nor its charge the stable one. The cell has one defect for about 100 O, and a uniform background cancels any charge. Its O are matched to the perfect film's by the least movement, which also names any vacant site, and a distance from the defect is from the nearest of that site and its H. r²SCAN and LAK are meta-GGAs, and HSE06 is a screened hybrid. A quadrupole coupling, as NMR sees it, is C_Q = eQV_zz/h, where V_zz is the largest principal value in size of the electric field gradient at the nucleus, with the atoms at rest and no spin. η is that tensor's asymmetry, from 0 to 1, and near 1 the sign of C_Q means little. Q is 2.85783 for ²H, −25.58 for ¹⁷O, 772 for ¹¹⁵In, 107 for ⁷¹Ga and 122 for ⁶⁷Zn, in mb (Pyykkö, Mol. Phys. 116, 1328, 2018), the last good to 8%. The cores are frozen, so their polarisation is left out. The atoms described are any H, any hydroxyl's O, the nearest metal to any H on metal and, where electrons are trapped, the nearby metal or pair of metals whose spheres gain most s electrons in r²SCAN. Beside an H, those must also match the metals that hold the electrons in our DFT code. If that leaves no O or no metal, the most changed one is added, which is that within 4 Å whose 1s level the defect moves most, up or down. In, Ga and Zn count as bonded to O within 2.65, 2.35 and 2.5 Å, and to H within 2.45, 2.2 and 2.25, and H to O within 1.3.", "film's_making": "The film is modelled by 8 cubic, periodic and stoichiometric cells of 171 atoms, with no surface and no hydrogen of their own. A learned potential cooled each from a melt, at 10 K/ps from 1,900 to 700 K, at no pressure. r²SCAN relaxed the cells to zero pressure, though a cube keeps a shear stress of about 1 GPa, and aged them: it put a vacancy (neutral, and +2) or a proton at each O, or a hydride beside each metal atom, relaxed, undid that and relaxed again, and kept any form that was over 0.04 eV lower with no O–O or metal–metal bond. A wider search can still find lower ones. A sputtered or ALD film isn't made so, and its structure may differ.", "known_errors": "Against PySCF's r²SCAN with all electrons in 11 small molecules, the gradients at In, Ga and Zn were on average 10 to 12% too small with the usual potentials, and 2 to 4% with semicore ones, which free the next s and p shells. With either they were about 4% too small at O, and 3% too large at H. In four cells of amorphous InGaZnO₄, semicore potentials raised In's by 10%, Ga's by 9% and Zn's by 4%. No value here is corrected for that. In five defects' cells with the usual potentials, a cutoff of 600 eV or four k-points moved an element's in r²SCAN by under 1% on average. No larger cell was tried, and no second code has repeated a film.", "lab_check": "Against seven measured couplings of Zn, Ga and O in crystalline oxides and hydroxides, r²SCAN's median miss was 20%, which misses our bar of 15%, LAK's 20% and HSE06's 18%. r²SCAN's were 20 to 26% too small at three Ga, 43% at the one Zn, and up to 17% too large at three O. With semicore potentials, which we tried afterwards, its median miss was 18%. We found none at In or H, or in a film.", "series": "Quadrupole couplings: oxygen vacancies in amorphous In–Ga–Zn oxide (In:Ga:Zn = 1:2:1)", "cell": {"name": "cell 5, site 157", "atoms_with_no_defect": "In18 Ga36 Zn18 O99", "side_Å": 13.03, "film's_density_g/cm³": 5.66}, "charge": "+2", "metals_about_the_vacant_site_in_the_perfect_film": "In2GaZn", "atoms_within_4_Å_of_the_defect_or_described_below,_by_their_numbers_in_this_cell,_xyz_in_Å": "the vacant site: 0.00 0.00 0.00; In 13: 0.69 -2.18 -0.52; In 2: 1.23 0.19 2.15; Ga 33: -0.35 0.49 -2.44; Zn 68: -1.64 1.90 0.38; O 103: -0.14 -1.32 -2.28; O 132: -1.54 1.57 -1.48; O 147: 1.18 -1.85 1.59; O 166: 1.29 1.28 -2.01; O 165: -2.60 0.58 1.25; O 154: 2.70 0.98 0.95; O 149: 2.66 -1.53 -0.70; O 168: -1.29 -2.97 -0.59; In 7: 3.13 0.47 -1.00; O 134: -0.38 -0.46 3.40; O 74: 0.78 2.18 2.68; O 161: -2.14 -2.10 2.05; Ga 19: -2.14 -0.04 2.96; O 145: -0.82 3.48 0.91; Ga 28: -2.82 -2.51 0.34; O 87: -3.67 -1.20 -0.65", "nuclei": [{"nucleus": "¹⁷O of atom 147", "is": "the most changed O within 4 Å", "neighbours_(and_how_many_O_each_metal_has)": "In at 2.12 Å (5 O), In at 2.18 Å (5 O), In at 2.19 Å (5 O), In at 2.23 Å (6 O)", "from_the_defect_Å": 2.71, "in_the_perfect_film": "In at 2.10 Å (5 O), In at 2.14 Å (6 O), In at 2.19 Å (6 O), In at 2.23 Å (6 O)", "moved_from_there_Å": 0.21, "in_the_perfect_film_in_r²SCAN": {"C_Q_MHz": -2.35, "η": 0.49}, "C_Q_MHz": {"r²SCAN": -1.32, "LAK": -1.36, "HSE06": -1.31}, "η": {"r²SCAN": 0.31, "LAK": 0.36, "HSE06": 0.23}}, {"nucleus": "⁶⁷Zn of atom 68", "is": "the most changed metal within 4 Å", "neighbours": "O at 1.85, 1.86 and 1.89 Å; nearest metal Ga at 2.99 Å", "from_the_defect_Å": 2.54, "in_the_perfect_film": "O at 1.92, 1.93, 1.96 and 1.99 Å; nearest metal Ga at 2.90 Å", "moved_from_there_Å": 0.54, "in_the_perfect_film_in_r²SCAN": {"C_Q_MHz": 17.3, "η": 0.28}, "C_Q_MHz": {"r²SCAN": 60.6, "LAK": 61.5, "HSE06": 60.9}, "η": {"r²SCAN": 0.21, "LAK": 0.2, "HSE06": 0.24}}], "other_atoms_within_4_Å": {"columns": "the atom (and its neighbours), its distance from the defect in Å, C_Q in MHz in the perfect film in r²SCAN, the same here in r²SCAN, LAK and HSE06, and η here in r²SCAN", "rows": ["In 13 (5 O, was 6 O) 2.35 177 306 301 325 0.35", "In 2 (5 O, was 6 O) 2.48 238 345 341 366 0.28", "Ga 33 (4 O, was 5 O) 2.52 8.9 13.6 13.6 14.2 0.66", "O 103 (InGa2, was InGa2Zn) 2.64 2.36 4.30 3.97 4.51 0.56", "O 132 (Ga2Zn) 2.65 -4.20 5.18 4.83 5.38 0.49", "O 166 (InGa2) 2.71 5.72 5.71 5.22 6.00 0.49", "O 165 (Ga2Zn) 2.94 6.20 6.31 5.94 6.50 0.26", "O 154 (In2Zn) 3.03 4.61 5.16 4.75 5.42 0.45", "O 149 (In3) 3.15 4.59 5.07 4.73 5.29 0.54", "O 168 (InGa2Zn) 3.29 -2.35 -2.64 -2.45 -2.81 0.41", "In 7 (5 O) 3.32 94 -118 -116 -127 0.36", "O 134 (In3Ga, was In2Ga) 3.45 2.73 2.74 2.62 2.82 0.64", "O 74 (InGaZn) 3.54 2.82 3.50 3.34 3.63 0.14", "O 161 (In2Ga2) 3.63 2.47 2.18 1.99 2.37 0.82", "Ga 19 (5 O) 3.66 16.3 12.8 13.1 13.3 0.11", "O 145 (InZn3) 3.69 -2.43 -2.23 -2.12 -2.29 0.67", "Ga 28 (4 O) 3.79 17.0 13.4 13.3 14.0 0.68", "O 87 (Ga2Zn) 3.91 4.95 4.98 4.51 5.21 0.41"]}, "run_times": ["r²SCAN ground state, with core levels and field gradients, in VASP, 2 runs (170 to 171 atoms): 551 to 663 s each on 16 vCPUs (AMD EPYC, Intel Xeon).", "LAK ground state, with core levels and field gradients, in VASP (170 atoms): 1,013 s on 16 vCPUs (AMD EPYC).", "HSE06 ground state, with core levels and field gradients, in VASP (170 atoms): 2,821 s on 16 vCPUs (AMD EPYC)."]}